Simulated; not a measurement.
{"material": "amorphous SiO₂/largely crystalline HfO₂ with an oxide layer of 75% Lu and 25% Zr", "family": "dipole layers between amorphous silica and largely crystalline hafnia", "design": {"dopant": "Lu", "codopant": "Zr", "share": 25}, "added_cations_1e14_per_cm2": {"Lu": 5.44, "Zr": 1.81}, "method": "Learned potentials made this structure. NEP89 quenched the two films, and PET-MAD relaxed them, and then, with every mass set to 25 u, melted the middle of the stack at 5000 K, held it at 3200 K for 4.5 ps, cooled it to 1400 K in 9 ps and then to 100 K, and relaxed it. r²SCAN at 500 eV (PAW, Γ point, dipole correction) then relaxed it for up to 12 steps, towards 0.12 eV/Å. Atoms tagged 0 stayed where the potentials put them, and those tagged 2 moved as one body. The undoped stacks' and crystalline oxides' values were calculated beforehand in the DFT code, with the same PAW files. A threshold shift is the vacuum step of a blank, which is the same stack with a layer of HfO₂, less this stack's.", "check_against_measurements": "This method missed its check: for six elements, differences between mean shifts were 0.32 V off, where 0.25 was allowed and predicting no change gives 0.44. That supports a large change's direction, and not its size. The other quantities are unchecked. No measured shift was compared for Lu. No measured shift was compared for Zr.", "limits": "There is no silicon channel, gate metal or fixed charge, and the layer was put at the interface by hand. The potentials have no explicit long-range electrostatics. PET-MAD's energies favour large dipoles more than r²SCAN's do, so it probably exaggerates differences between layers. The slab's free faces can set its gap. The melt's height is fixed by an assumed volume for each oxide, which the added thickness mostly repeats.", "note": "This is one small glass. Its step scatters from glass to glass by 0.6 to 1.2 V, depending on the layer, so only the mean of many is a prediction. A state's shares are as the DFT code divides it among the atoms, and another division would give other shares.", "zero_of_the_shifts": "The blank only adds HfO₂ to HfO₂, which should shift nothing, yet its vacuum step lies 0.26 ± 0.05 V from that of the stack with no layer, for an unknown cause. So the zero of these shifts is unsure by about that much, and those from the blank were mostly more negative than the measured ones. This layer's mean shift is negative from the blank and positive from the stack with no layer, so the calculation doesn't show which way it moves a threshold.", "threshold_shift_of_all_cells_V": {"mean": -0.255, "standard_error": 0.071, "cells": 127, "mean_from_the_stack_with_no_layer": 0.009}, "r2SCAN": {"vacuum_step_hafnia_less_silica_eV": -0.38, "slab_gap_eV": 3.774, "highest_filled_state_shares": {"O": 0.94, "Si": 0.0, "Hf": 0.06, "Zr": 0.0, "Lu": 0.0}, "lowest_empty_state_shares": {"O": 0.34, "Si": 0.02, "Hf": 0.17, "Zr": 0.44, "Lu": 0.03}, "threshold_shift_V": -1.12, "largest_force_left_eV_per_angstrom": 0.064, "dopants": {"Lu": {"effective_coordination_number": 4.58, "oxygen_bond_angstrom": 2.16, "share_of_its_oxygens_on_Si": 0.54, "share_of_its_oxygens_on_Hf": 0.61}, "Zr": {"effective_coordination_number": 5.52, "oxygen_bond_angstrom": 2.111, "share_of_its_oxygens_on_Si": 0.5, "share_of_its_oxygens_on_Hf": 0.67}}, "Si_O_Si_bridges": 36, "oxygens_on_one_Si": 24, "O_O_bonds": 0}, "structure_from_the_learned_potentials": {"cell_angstrom": [10.5, 10.5, 29.0], "elements": "O Si O O O O Si O O O Si O O O Si O O Si O Si O Si O O O Si O Si Si O Si Si O O O O Si O O O O O Si O O O O O Si Si Si Si O O O O O O O O Si O O Si Si Si O O Si O Si O O Hf O Hf Hf Hf Hf O Hf O Hf Hf O O Hf O Hf O Hf O Hf O O Hf O O O Hf O Hf O O O O O O O O O O Hf O O O O O O O O O O O Hf Hf Hf O Hf O O Hf O O O O Hf O Hf O Hf O O O Zr O O Lu Lu O Lu O O Lu O Zr O O O O O O O Lu Lu", "tags": "010100001001101001000101011101000010001111011110110101011011111010010011112211221221121212112222111112212221122121222111122212211112121112222121111111111111111111111", "positions_angstrom": [[2.121, 7.28, 5.152], [6.274, 8.436, 9.867], [10.264, 1.556, 7.887], [0.634, 9.322, 13.694], [2.691, 8.242, 7.641], [8.355, 8.876, 6.706], [4.831, 10.38, 6.036], [0.05, 10.174, 5.926], [3.548, 7.172, 13.43], [6.27, 8.581, 8.274], [0.687, 0.964, 6.663], [1.345, 0.401, 11.703], [1.506, 2.557, 9.856], [10.127, 7.461, 5.523], [0.302, 6.904, 11.058], [0.096, 8.623, 7.939], [5.405, 4.219, 6.302], [5.298, 5.73, 10.121], [1.073, 3.748, 7.492], [0.381, 2.865, 8.646], [3.674, 9.359, 5.457], [1.835, 10.286, 13.231], [3.021, 3.514, 5.629], [1.287, 7.224, 9.798], [0.8, 4.905, 5.168], [3.787, 2.284, 17.775], [2.19, 8.795, 17.915], [4.16, 8.655, 13.738], [0.868, 6.426, 5.736], [0.086, 3.097, 12.033], [1.425, 3.586, 5.916], [3.498, 0.993, 8.258], [4.831, 1.484, 5.561], [4.603, 10.494, 7.628], [5.182, 7.339, 10.354], [6.742, 6.724, 6.544], [9.913, 8.779, 6.476], [4.023, 2.496, 7.86], [3.303, 0.776, 9.855], [3.456, 6.251, 15.896], [6.164, 9.746, 10.792], [6.172, 0.759, 12.878], [6.857, 8.356, 6.788], [4.148, 4.937, 10.835], [9.616, 1.355, 13.824], [9.685, 3.673, 9.27], [3.236, 9.622, 12.827], [1.055, 6.288, 7.354], [10.187, 2.893, 13.568], [6.197, 1.988, 13.895], [1.317, 7.613, 8.244], [8.027, 6.491, 11.115], [0.813, 2.128, 5.513], [9.474, 5.932, 10.672], [2.126, 0.716, 7.406], [4.102, 9.035, 15.288], [7.099, 1.698, 15.229], [6.137, 9.443, 5.792], [8.529, 1.369, 10.836], [1.119, 6.063, 12.115], [3.779, 5.88, 14.344], [2.884, 2.4, 12.098], [4.739, 2.294, 14.439], [5.452, 5.758, 6.915], [6.55, 9.788, 12.387], [3.242, 7.932, 6.124], [4.287, 6.706, 6.308], [6.876, 5.33, 10.766], [4.372, 2.923, 6.317], [5.309, 5.519, 8.522], [2.29, 1.525, 10.891], [7.725, 7.808, 10.274], [10.039, 10.434, 17.252], [5.551, 6.321, 16.616], [2.48, 3.418, 21.827], [4.23, 4.832, 22.313], [2.836, 2.69, 14.555], [9.32, 3.315, 19.704], [4.23, 10.079, 22.326], [5.984, 5.944, 22.033], [5.835, 8.123, 19.812], [9.479, 3.414, 21.831], [0.73, 4.83, 22.313], [2.2, 7.93, 19.859], [9.105, 4.097, 13.845], [2.48, 0.692, 22.03], [9.366, 6.358, 19.511], [4.229, 8.705, 23.798], [8.867, 0.751, 15.737], [7.726, 3.457, 23.786], [1.01, 0.404, 18.469], [0.418, 4.689, 20.103], [9.481, 2.163, 23.415], [2.479, 8.666, 21.843], [4.226, 3.46, 23.784], [0.731, 10.078, 22.326], [5.667, 8.677, 13.165], [9.231, 2.587, 16.415], [8.083, 4.876, 20.257], [7.249, 5.002, 13.887], [5.17, 7.836, 17.838], [7.732, 4.83, 22.316], [0.73, 6.264, 23.844], [10.271, 6.554, 15.054], [4.231, 1.021, 23.843], [5.977, 3.42, 21.829], [5.978, 8.667, 21.843], [7.7, 7.482, 19.015], [7.77, 2.242, 19.014], [0.731, 1.02, 23.845], [0.733, 3.458, 23.784], [2.902, 0.88, 17.812], [2.48, 7.411, 23.422], [5.72, 4.771, 17.679], [7.736, 6.264, 23.847], [9.48, 0.687, 22.035], [5.982, 0.692, 22.033], [3.153, 3.033, 16.481], [4.137, 7.346, 20.284], [3.422, 3.222, 19.024], [9.978, 7.283, 17.704], [9.481, 5.942, 22.029], [9.478, 8.663, 21.842], [4.23, 6.265, 23.842], [6.68, 0.569, 18.992], [7.729, 10.077, 22.328], [5.98, 2.168, 23.414], [1.063, 9.909, 20.114], [1.789, 4.291, 18.689], [0.512, 2.322, 18.919], [9.168, 4.613, 18.064], [2.481, 2.168, 23.412], [0.462, 7.23, 20.25], [2.479, 5.944, 22.028], [1.063, 4.823, 16.899], [8.92, 9.184, 15.28], [8.387, 8.401, 17.178], [7.73, 1.019, 23.848], [9.482, 7.41, 23.422], [0.73, 8.705, 23.798], [5.982, 7.413, 23.424], [2.324, 6.195, 18.633], [7.726, 8.704, 23.8], [7.539, 9.885, 20.212], [9.595, 7.979, 13.815], [6.735, 3.294, 13.036], [7.386, 10.267, 17.318], [7.048, 3.265, 17.188], [1.475, 6.947, 16.775], [3.055, 4.598, 13.7], [4.07, 9.584, 17.288], [2.042, 0.892, 14.358], [5.337, 1.788, 17.718], [2.308, 4.436, 11.628], [8.088, 9.444, 12.754], [9.819, 4.51, 15.981], [7.648, 4.778, 15.765], [8.039, 6.581, 12.776], [10.107, 8.227, 11.671], [0.785, 3.331, 14.676], [4.977, 9.943, 19.374], [7.235, 7.292, 16.109], [5.402, 5.638, 14.503], [8.684, 3.344, 10.962], [9.62, 0.06, 11.826]]}, "structure_after_r2SCAN": {"cell_angstrom": [10.5, 10.5, 29.0], "elements": "O Si O O O O Si O O O Si O O O Si O O Si O Si O Si O O O Si O Si Si O Si Si O O O O Si O O O O O Si O O O O O Si Si Si Si O O O O O O O O Si O O Si Si Si O O Si O Si O O Hf O Hf Hf Hf Hf O Hf O Hf Hf O O Hf O Hf O Hf O Hf O O Hf O O O Hf O Hf O O O O O O O O O O Hf O O O O O O O O O O O Hf Hf Hf O Hf O O Hf O O O O Hf O Hf O Hf O O O Zr O O Lu Lu O Lu O O Lu O Zr O O O O O O O Lu Lu", "tags": "010100001001101001000101011101000010001111011110110101011011111010010011112211221221121212112222111112212221122121222111122212211112121112222121111111111111111111111", "positions_angstrom": [[2.121, 7.28, 5.152], [6.235, 8.504, 9.863], [10.264, 1.556, 7.887], [0.721, 9.321, 13.674], [2.691, 8.242, 7.641], [8.355, 8.876, 6.706], [4.831, 10.38, 6.036], [0.05, 10.174, 5.926], [3.513, 7.261, 13.294], [6.27, 8.581, 8.274], [0.687, 0.964, 6.663], [1.339, 0.458, 11.68], [1.51, 2.558, 9.823], [10.127, 7.461, 5.523], [0.262, 6.978, 11.034], [0.096, 8.623, 7.939], [5.405, 4.219, 6.302], [5.266, 5.796, 10.113], [1.073, 3.748, 7.492], [0.381, 2.865, 8.646], [3.674, 9.359, 5.457], [1.86, 10.342, 13.196], [3.021, 3.514, 5.629], [1.304, 7.229, 9.797], [0.8, 4.905, 5.168], [3.705, 2.486, 17.675], [2.042, 8.959, 17.815], [4.158, 8.72, 13.631], [0.868, 6.426, 5.736], [0.065, 3.137, 11.971], [1.425, 3.586, 5.916], [3.498, 0.993, 8.258], [4.831, 1.484, 5.561], [4.603, 10.494, 7.628], [5.138, 7.405, 10.327], [6.742, 6.724, 6.544], [9.913, 8.779, 6.476], [4.023, 2.496, 7.86], [3.31, 0.788, 9.854], [3.342, 6.367, 15.775], [6.114, 9.839, 10.743], [6.142, 0.824, 12.848], [6.857, 8.356, 6.788], [4.098, 5.012, 10.807], [9.581, 1.436, 13.755], [9.694, 3.691, 9.27], [3.275, 9.739, 12.735], [1.055, 6.288, 7.354], [10.146, 2.976, 13.513], [6.158, 2.106, 13.803], [1.317, 7.613, 8.244], [8.011, 6.582, 11.087], [0.813, 2.128, 5.513], [9.439, 6.033, 10.58], [2.126, 0.716, 7.406], [4.081, 9.077, 15.184], [7.043, 1.88, 15.149], [6.137, 9.443, 5.792], [8.48, 1.434, 10.781], [1.013, 6.116, 12.121], [3.71, 5.98, 14.238], [2.864, 2.485, 12.052], [4.691, 2.428, 14.3], [5.452, 5.758, 6.915], [6.534, 9.868, 12.336], [3.242, 7.932, 6.124], [4.287, 6.706, 6.308], [6.836, 5.431, 10.765], [4.372, 2.923, 6.317], [5.309, 5.519, 8.522], [2.299, 1.561, 10.876], [7.688, 7.904, 10.277], [9.954, 10.621, 17.202], [5.437, 6.538, 16.499], [2.269, 3.699, 21.737], [4.019, 5.114, 22.222], [2.795, 2.796, 14.46], [9.155, 3.529, 19.652], [4.019, 10.361, 22.236], [5.773, 6.226, 21.942], [5.692, 8.377, 19.72], [9.268, 3.696, 21.741], [0.518, 5.111, 22.222], [2.018, 8.157, 19.793], [9.046, 4.167, 13.729], [2.268, 0.974, 21.94], [9.221, 6.573, 19.439], [4.018, 8.987, 23.708], [8.773, 0.878, 15.688], [7.515, 3.738, 23.695], [0.907, 0.66, 18.387], [0.211, 4.944, 20.025], [9.27, 2.445, 23.324], [2.268, 8.948, 21.752], [4.015, 3.742, 23.693], [0.52, 10.359, 22.236], [5.676, 8.721, 13.089], [9.198, 2.708, 16.311], [7.908, 5.109, 20.152], [7.189, 5.092, 13.783], [5.04, 8.005, 17.747], [7.521, 5.111, 22.226], [0.518, 6.546, 23.753], [10.25, 6.635, 14.997], [4.019, 1.302, 23.753], [5.766, 3.701, 21.738], [5.766, 8.949, 21.753], [7.581, 7.734, 18.917], [7.668, 2.414, 18.939], [0.519, 1.301, 23.754], [0.522, 3.74, 23.693], [2.812, 1.083, 17.707], [2.269, 7.692, 23.332], [5.652, 5.022, 17.582], [7.524, 6.545, 23.756], [9.268, 0.968, 21.945], [5.771, 0.974, 21.942], [3.139, 3.216, 16.349], [3.971, 7.653, 20.205], [3.317, 3.391, 18.942], [9.863, 7.401, 17.615], [9.27, 6.224, 21.938], [9.267, 8.945, 21.751], [4.019, 6.547, 23.752], [6.58, 0.758, 18.796], [7.517, 10.359, 22.238], [5.769, 2.449, 23.323], [0.915, 10.164, 20.014], [1.658, 4.454, 18.714], [0.396, 2.556, 18.89], [8.98, 4.734, 17.952], [2.27, 2.45, 23.322], [0.276, 7.481, 20.206], [2.268, 6.226, 21.937], [0.967, 4.922, 16.91], [8.952, 9.303, 15.207], [8.295, 8.54, 17.078], [7.519, 1.3, 23.758], [9.27, 7.692, 23.332], [0.519, 8.987, 23.708], [5.771, 7.694, 23.334], [2.163, 6.374, 18.636], [7.514, 8.986, 23.709], [7.328, 10.115, 20.121], [9.608, 8.072, 13.781], [6.698, 3.383, 12.904], [7.333, 10.428, 17.155], [6.99, 3.52, 17.147], [1.382, 7.061, 16.732], [2.974, 4.704, 13.602], [3.903, 9.726, 17.167], [2.046, 0.964, 14.313], [5.268, 2.038, 17.617], [2.222, 4.509, 11.555], [8.072, 9.536, 12.69], [9.761, 4.617, 15.92], [7.613, 4.924, 15.641], [8.052, 6.666, 12.736], [10.1, 8.326, 11.613], [0.744, 3.418, 14.611], [4.867, 10.164, 19.155], [7.14, 7.462, 15.991], [5.333, 5.729, 14.396], [8.621, 3.405, 10.949], [9.603, 0.174, 11.803]]}, "run_times": ["melt and quench of 2 cells with the learned potential PET-MAD, 64 runs (165 atoms): 2,137 to 4,841 s each on 4 vCPUs (AMD EPYC, Intel Xeon).", "r²SCAN relaxation, 127 runs (165 atoms): 140 to 736 s each on 16 vCPUs (AMD EPYC, Intel Xeon).", "HSE06 single point, 4 runs (165 atoms): 404 to 910 s each on 16 vCPUs (AMD EPYC, Intel Xeon)."]}